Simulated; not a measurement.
{"formula": "BaLaNi4Si2", "space_group": "P-6m2", "property": "relaxed structure and formation energy", "method": {"name": "r²SCAN", "program": "dft", "known_error": "On alloys and other crystals with few anions or none in our tests, it missed measured formation enthalpies by 0.05 eV per atom and volumes by 1.5% on average. Its competing phases and elements may have used any of our builds. Put on one zero, their energies agreed within 0.13 meV per atom in nine of ten, but about one magnetic run in fifty ended in another state."}, "notes": ["A learned potential took the relaxation's first steps, and DFT finished it. No distortion of lower symmetry was looked for, except any that an order of spins or orbitals brings, so the crystal may be unstable against one.", "The hull is built from a list of measured and predicted phases of these elements, in the same method. Most of those were relaxed by a learned potential and then loosely by DFT, which in a few left the potential's cell as it was.", "In our tests the cohesive energies of 22 transition metals missed by 0.4 eV per atom on average, and a compound carries its elements' errors in proportion.", "The states at the Fermi level are averaged over about 0.1 eV.", "A label such as Ni1 counts that element's sites, in the structure's order.", "Our list of phases has no other structure of this formula, so none was compared."], "structure": {"cell": {"a": 4.027, "c": 10.591}, "sites": [["Ba", "1a", 0, 0, 0], ["La", "1d", "1/3", "2/3", 0.5], ["Ni", "2g", 0, 0, 0.3011], ["Ni", "2h", "1/3", "2/3", 0.2288], ["Si", "2i", "2/3", "1/3", 0.2643]], "relaxed_in": "r²SCAN", "before_relaxation": {"source": "a calculated one from the Open Quantum Materials Database", "space_group": "P-6m2", "cell": {"a": 4.047, "c": 10.516}, "sites": [["Ba", "1a", 0, 0, 0], ["La", "1d", "1/3", "2/3", 0.5], ["Ni", "2g", 0, 0, 0.3037], ["Ni", "2h", "1/3", "2/3", 0.2262], ["Si", "2i", "2/3", "1/3", 0.2653]]}}, "values": {"formation_energy_eV_per_atom": -0.54, "energy_above_hull_meV_per_atom": 29, "cohesive_energy_eV_per_atom": 4.78, "band_gap_eV": 0.0, "states_at_fermi_level_per_eV_per_atom": 0.65, "unenhanced_sommerfeld_coefficient_mJ_per_K2_per_mol_of_atoms": 1.53, "density_g_per_cm3": 6.33, "volume_Å3_per_atom": 18.59, "magnetic_order": "none", "dimensions_of_bonding": 3, "is_polar": false, "nearest_neighbours_Å": {"Ni–Si": 2.36, "La–Ni": 2.87, "Ba–Ni": 3.19}, "neighbours": {"Ba": "8 Ni (2 at 3.19 and 6 at 3.36 Å), 6 Si at 3.64 Å and 6 Ba at 4.03 Å", "La": "8 Ni (2 at 2.87 and 6 at 3.14 Å), 6 Si at 3.41 Å and 6 La at 4.03 Å", "Ni1": "3 Si at 2.36 Å, 3 Ni at 2.45 Å, 3 La at 3.14 Å and 1 Ba at 3.19 Å", "Ni2": "3 Si at 2.36 Å, 3 Ni at 2.45 Å, 1 La at 2.87 Å and 3 Ba at 3.36 Å", "Si": "6 Ni at 2.36 Å, 3 La at 3.41 Å and 3 Ba at 3.64 Å"}, "lowest_mixture_of_other_formulas": [{"formula": "LaNi5Si3", "space_group": "Cmcm", "share_of_atoms": 0.562, "formation_energy_eV_per_atom": -0.698, "structure_is_from": "Alexandria"}, {"formula": "LaNi4Si", "space_group": "Cmmm", "share_of_atoms": 0.188, "formation_energy_eV_per_atom": -0.503, "structure_is_from": "the Materials Project"}, {"formula": "LaNi2Si", "space_group": "R-3m", "share_of_atoms": 0.125, "formation_energy_eV_per_atom": -0.661}, {"formula": "Ba", "share_of_atoms": 0.125}], "energy_above_that_mixture_meV_per_atom": 29}, "notes_on_the_results": {"notes": ["The formation energy is relative to bcc Ba, double hcp La, ferromagnetic fcc Ni and diamond Si.", "No lower state came from starting with parallel or opposed spins."]}, "run_times": {"relaxation_and_ground_state": ["The learned potential PET-OMat, first guess at the structure, which DFT may not use (8 atoms): 8 s on 4 vCPUs (AMD EPYC).", "r²SCAN single point, 10 runs (8 atoms): from 15 s (400 k-points, light settings) to 24 s (324 k-points, spin-polarised, light settings) on 4 vCPUs (AMD EPYC), summing to 3.5 min.", "r²SCAN single point, 2 runs (16 atoms, 200 k-points, spin-polarised, light settings): 18 to 19 s each on 16 vCPUs (AMD EPYC).", "r²SCAN relaxation (8 atoms, 324 k-points, 5 steps): 32 s on 4 vCPUs (AMD EPYC).", "r²SCAN single point with band energies (8 atoms, 400 k-points, bands at 138 k-points): 35 s on 4 vCPUs (AMD EPYC).", "Together these used 29 vCPU-minutes."]}}